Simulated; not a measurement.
{"formula": "AlBO3", "space_group": "R-3c", "property": "surface energy and band edges", "of": {"face": "(1 0 -1 4)", "termination": "O, with AlBO at 0.79 Å beneath it as cut"}, "method": {"name": "r²SCAN on a slab, with HSE06 for the band edges that are marked so", "program": "dft", "known_error": "In our tests on ten faces, ionisation energies were on average 0.4 eV off in HSE06 and 0.8 in r²SCAN, and up to 1.1 and 1.7 too low (MgO), and seven faces' affinities 0.3 and 0.4 eV off on average, and up to 0.9 and 1.2; the surface energy is untested."}, "notes": ["The band edges are the crystal's own, and leave out the face's states in the gap.", "The cut breaks 13.0 Al–O (1.93 Å) bonds per nm², for the two new faces together.", "The slab is bare and stoichiometric. A learned potential (PET-OMat) chose its cut and starting positions, from which r²SCAN relaxed it, with its middle held. A reconstruction may have been missed.", "The remaining notes are on the crystal's structure and ground state.", "The gap in r²SCAN is typically 20 to 30% too narrow, by our tests."], "caution": "Some of these results are doubtful; see the notes after them.", "structure": {"cell": {"a": 4.465, "c": 13.753}, "sites": [["Al", "6b", 0, 0, 0], ["B", "6a", 0, 0, 0.25], ["O", "18e", 0.3085, 0, 0.25]], "relaxed_in": "r²SCAN", "starting_structure": "a measured one from the Crystallography Open Database", "slab": {"atoms": 60, "thickness_A": 15.4, "surface_cell": {"a": 4.46, "b": 6.9, "gamma": 90.0}}}, "values": {"surface_energy_J_per_m2": 1.07, "ionisation_energy_eV": 8.34, "electron_affinity_eV": 1.49, "ionisation_energy_hse06_eV": 9.2, "electron_affinity_hse06_eV": 1.25, "gap_at_face_eV": 5.9, "filled_surface_states_above_valence_top_eV": 0.53, "empty_surface_states_below_conduction_bottom_eV": 0.42, "tensile_surface_stress_averaged_over_directions_N_per_m": 2.7, "outer_atoms_move_out_from_slab_middle_A": {"O": -0.01}}, "ground_state": {"method": "r²SCAN", "program": "dft", "energy_above_hull_meV_per_atom": 2, "magnetic_order": "none"}, "notes_on_the_results": {"notes": ["The gap is wider than any in our tests, so the band edges may be off by more than in those."]}, "run_times": {"this_property": ["The learned potential PET-OMat, first guess at the structure, which DFT may not use (10 atoms): 8 s on 4 vCPUs (Intel Xeon).", "The learned potential PET-OMat, screening and relaxations of candidate slabs, 3 runs (at most 128 atoms): from 88 s (1 face) to 6.7 min (13 faces) on 16 vCPUs, summing to 9.8 min.", "r²SCAN relaxation in a fixed cell, 5 runs (cell with vacuum): from 12 s (40 atoms, 12 k-points, 5 steps) to 52 s (110 atoms, 8 k-points, 6 steps) on 16 vCPUs (AMD EPYC), summing to 2.1 min.", "r²SCAN relaxation in a fixed cell (60 atoms, 12 k-points, cell with vacuum, 6 steps): 46 s on 4 vCPUs (AMD EPYC 9R14).", "r²SCAN single point, 7 runs: from 5 s (10 atoms, 150 k-points) to 39 s (40 atoms, 9 k-points, cell with vacuum) on 4 vCPUs, summing to 2.1 min.", "r²SCAN single point, 5 runs (cell with vacuum): from 9 s (40 atoms, 20 k-points) to 30 s (110 atoms, 10 k-points) on 16 vCPUs (AMD EPYC), summing to 81 s.", "r²SCAN single point with band energies, 3 runs (cell with vacuum): from 28 s (60 atoms, 15 k-points, bands at 26 k-points) to 55 s (110 atoms, 10 k-points, bands at 21 k-points) on 16 vCPUs (AMD EPYC), summing to 2.0 min.", "r²SCAN single point with band energies (10 atoms, 108 k-points, bands at 1 k-point): 3 s on 4 vCPUs (Intel Xeon 6975P-C).", "HSE06 single point with band energies (10 atoms, 108 k-points, bands at 2 k-points): 6 s on 16 vCPUs (AMD EPYC).", "HSE06 single point, 3 runs (cell with vacuum): from 81 s (40 atoms, 6 k-points) to 7.6 min (70 atoms, 6 k-points) on 16 vCPUs (AMD EPYC), summing to 11 min.", "Together these used 7.3 vCPU-hours.", "These runs were for 3 cuts of its faces together."]}}